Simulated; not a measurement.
{"formula": "GdFe(CN)6·4H2O", "space_group": "Cmcm", "property": "magnetic ground state among collinear orders", "method": {"name": "r²SCAN+rVV10", "program": "dft", "known_error": "On insulators without a U in our tests, it told rightly whether a magnet has a net moment or is an antiferromagnet in 124 of 135, missed measured ordered moments by 0.4 μB on average, and gave an order to 9 of 22 that really have none. Its competing phases and elements may have used one too. Put on one zero, their energies agreed within 0.13 meV per atom in nine of ten, but about one magnetic run in fifty ended in another state."}, "notes": ["The moments are spins alone, and a site's is that within a sphere whose radius is about 0.4 of its atom's shortest bond.", "Without a U, the gap in r²SCAN+rVV10 of a compound with moments on an open d shell can be several times too narrow."], "caution": "Some of these results are doubtful; see the notes after them.", "structure": {"cell": {"a": 7.389, "b": 12.643, "c": 13.378}, "sites": [["Gd", "4c", 0, 0.3209, 0.25], ["Fe", "4a", 0, 0, 0], ["C", "8f", 0, 0.1386, 0.0538], ["C", "16h", 0.1853, 0.0456, 0.5887], ["O", "8f", 0, 0.3471, 0.6028], ["O", "8g", 0.245, 0.7081, 0.25], ["N", "8f", 0, 0.2232, 0.088], ["N", "16h", 0.1995, 0.4253, 0.1409], ["H", "8f", 0, 0.3159, 0.5362], ["H", "8f", 0, 0.423, 0.5938], ["H", "16h", 0.1719, 0.3091, 0.6912]], "relaxed_in": "r²SCAN+rVV10", "starting_structure": "a measured one from the Crystallography Open Database"}, "values": {"magnetic_order": "ferrimagnetic", "kind_of_order_is_decided_in_this_method": false, "net_moment_μB_per_formula_unit": 6.0, "magnetisation_T": 0.22, "site_moments_μB": {"Gd": 6.89, "Fe": -0.86}, "list_of_orders": [{"order": "the ground state's order (spins opposed in none of the Fe–Fe pairs at 6.69 Å, none at 7.32 Å and all of the Fe–Gd pairs at 5.26 Å)", "energy_meV_per_magnetic_atom": -3.2}, {"order": "spins opposed in none of the Fe–Fe pairs at 6.69 Å, all at 7.32 Å and none of the Fe–Gd pairs at 5.26 Å", "energy_meV_per_magnetic_atom": -2.8}, {"order": "spins opposed in all of the Fe–Fe pairs at 6.69 Å, half at 7.32 Å and half of the Fe–Gd pairs at 5.26 Å", "energy_meV_per_magnetic_atom": -2.1}, {"order": "parallel spins", "energy_meV_per_magnetic_atom": 0}]}, "ground_state": {"method": "r²SCAN+rVV10", "program": "dft", "energy_above_hull_meV_per_atom": 260}, "notes_on_the_results": {"notes": ["By their coarse meshes of k-points, the list's energies can be several meV off.", "The magnetic order is undecided, since the lowest states are too close to rank with confidence. One of them has opposed spins and no net moment, and the values are for another. Spins are opposed in all of the Fe–Gd pairs at 5.26 Å and in all at 5.47 Å.", "This is the lowest state found from ten collinear starts. The list's distances and energies, per Gd or Fe atom, are from rougher runs with fewer k-points, on the structure relaxed from parallel spins. With the full k-points, and relaxed only where that promised a gain, this state lies 3.2 meV per Gd or Fe atom below parallel spins. Relaxing this order promised next to no gain, so its structure is the one to which the parallel start relaxed. The gap depends on the order: in r²SCAN+rVV10 and on the same k-points, another state, with opposed spins and no net moment, has a gap that is 0.11 eV wider. The list leaves out further states, from −2.1 up."]}}